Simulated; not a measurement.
{"property": "hyperfine couplings of a paramagnetic defect, as ESR and ENDOR would see them", "host": "monoclinic HfO₂", "formula": "HfO2", "defect": "N on a site of O next to an interstitial H", "symbol": "N_O–H_i", "charge": -1, "spin_S": "1/2", "lies_on": "site 2 of O's 2 kinds (3 Hf at a mean 2.08 Å in the crystal)", "method": "Every coupling is calculated by DFT, and not measured, in the plane-wave PAW program VASP 6.6.1 (a patched build), with the tensors as in Szász, Hornos, Marsman and Gali (Phys. Rev. B 88, 075202). Each is under its method's name: the screened hybrid HSE06; DD-PBE0, an unscreened hybrid with a share of 1/ε∞ = 0.22 of exact exchange (with ε∞ from r²SCAN in our DFT code); the meta-GGA r²SCAN; or the GGA PBEsol. With less exact exchange a trapped carrier tends to spread further. The cell has 144 sites, on r²SCAN's lattice from our DFT code, with the Γ point alone, a cutoff of 400 eV and the PAW files H, Hf_sv, N and O. The starting structure and the spin came from an earlier search over sites, shapes and spins, in r²SCAN and HSE06 in our DFT code. HSE06 relaxed it at that spin, aiming at forces under 0.05 eV/Å. Each method was then made self-consistent at that one structure and spin, from HSE06's orbitals. The contact term includes VASP's perturbative term for the core's polarisation at N and O, which VASP finds with a GGA's potential in every method. It leaves out the frozen core's polarisation at Hf. No quadrupole coupling is given for Hf, as the field gradient there depends too much on the PAW file or on spin–orbit coupling. The calculation is scalar-relativistic, with no spin–orbit coupling, and so has no g shift and no orbital term. It has no vibrations either. Nuclear spins, moments and abundances are from EasySpin's table, after Stone (IAEA INDC(NDS)-0658 and 0650).", "lab_check": "Couplings of a host's own d metal, or of a guest like it, with spin in its d shell are hardly checked, and may be as poor as those of other transition metals. For transition-metal guests' own nuclei, the method missed its check against 28 measured couplings: HSE06's median error in a coupling's size was 39%, with 8 within 30%. DD-PBE0's was 39%, r²SCAN's 51% and PBEsol's 48%. Even the 16 d³ and d⁵ ions of V to Fe, which have little orbital moment, were all too small in size in HSE06, by 30 to 57%. The 5 d⁷ and d⁸ ions of Co, Ni and Cu, whose orbital term is left out, were all too large, by 15 to 216%. For nuclei other than transition-metal guests' own, the method passed its check against 73 measured couplings of 45 centres: HSE06's median error in a coupling's size was 7%, with 65 within 30%. DD-PBE0's was 7%, r²SCAN's 10% and PBEsol's 19%. HSE06's median error in 16 measured quadrupole couplings' sizes was 8%, and 58 of 71 centres had the point group of their source's model. Signs weren't checked, and many of the measured values were read from abstracts or from others' tables. Another 8 measured centres have no finished calculation.", "known_error": "In tests in HSE06 on a few centres, the largest coupling of the atom with the most spin changed by up to 7% in a cell twice as large (5 centres, in SiC, AlN, Si₃N₄ and HfO₂), by up to 3% with a higher cutoff and finer grids (9 centres), and by under 1% when relaxed further (10). In the first two of those tests, weaker couplings changed by up to 11% and 6%. All of those were at the Γ point. For five more centres in smaller cells of InGaZnO₄, In₂O₃ and ZnO, three of them at a mean-value point, the higher cutoff and finer grids changed none by over 4%. In narrower gaps the spin reaches further, and the errors are larger: for Se⁺ in Si, in PBEsol, 512 sites on a mesh changed the nearest Si's coupling by about 20%, and a weaker one by over a factor of two. Each PAW file was tested on a few small radicals or free ions, against all-electron X2C in PySCF in the same functional, with the coupling's operator by our own code. Each isotope below has VASP's error in a for the worst test with s-like spin, and for the worst with pure p or d spin, whose a comes from polarisation alone, where there was such a test. Those errors are percentages of the all-electron HSE06 value, and a positive one lies on the side away from zero. With p or d spin, much of r²SCAN's and PBEsol's difference from HSE06 in a is this error in the core's treatment, so b and the atoms' spins compare the functionals more fairly. The field gradients weren't tested in that way. Quadrupole couplings of B, Zn, Ga, Ge and In may be somewhat off. Searching 61 defects again, with three times the random moves, found a lower state at 7 of their 183 stable charges (4%).", "definitions": "Couplings are for H = S·A·I, with the state's whole spin S, and include the sign of the isotope's magnetic moment. The isotropic part a is the contact term. The axial part b is half of the dipolar principal value of largest size, so an axial tensor has a + 2b along its axis and a − b across it. At g = 2, 28.0 MHz splits a line by 1 mT. Vzz is the electric field gradient's principal value of largest size, and η is |Vxx − Vyy|/|Vzz|. In the methods other than HSE06, b and Vzz are from the principal values whose axes lie nearest to HSE06's. An atom's spin is the net spin, in electrons, of all the space that is nearer to it than to any other atom, so a vacancy's is shared among its neighbours. The parts by angular momentum are those within its PAW sphere, which misses much of a diffuse orbital and can take in some of a neighbour's. Places are in Å from the defect's middle. They and the axes are in the Cartesian frame of the primitive cell below. A small v is a vacancy.", "notes": ["In the search this charge was never the lowest, at any Fermi level in the gap, so it would be seen only out of equilibrium, as after light or irradiation.", "Spin lies in the d shell of Hf. Except in high-spin d⁵ and octahedral d³, the missing orbital term can change its couplings by up to a factor of three, or even their sign."], "structure_in_HSE06": {"in_words": "One N lies on a 3-fold site of O, with 1 H at 1.03 Å, 3 Hf at 2.10 to 2.17 Å and 3 O at 2.59 to 2.71 Å. One H lies between the sites, with 1 N at 1.03 Å, 2 O at 2.06 to 2.37 Å and 1 Hf at 2.39 Å. Those two atoms are 1.03 Å apart.", "atoms_as_element_x_y_z_spin": ["N 0.22 0.36 -0.29 0.00", "H -0.22 -0.36 0.29 0.01", "O 0.78 -2.13 0.63 0.05", "Hf -0.92 2.02 0.32 0.00", "Hf 2.10 -0.69 -0.17 0.26", "Hf -0.44 -0.18 -2.29 0.01", "O -1.56 -1.74 -1.10 0.00", "O -2.00 -1.62 1.52 0.00", "O -2.06 0.96 -1.33 0.00", "O 1.30 -1.24 -2.06 0.02", "O -0.20 1.40 2.26 0.00", "O -2.48 0.88 1.29 0.00", "Hf -1.35 -0.15 2.95 0.00", "O 0.70 1.36 -2.98 0.00", "O 0.82 3.07 0.58 0.00", "Hf -0.90 -3.21 0.33 0.02", "Hf -3.12 -0.59 -0.13 0.00", "O 2.68 0.86 1.30 0.01"]}, "spin_on_all_atoms_by_element": {"HSE06": {"H": 0.01, "Hf": 0.64, "N": 0.0, "O": 0.34}, "DD-PBE0": {"H": 0.01, "Hf": 0.64, "N": 0.01, "O": 0.34}, "r²SCAN": {"H": 0.01, "Hf": 0.65, "N": 0.01, "O": 0.34}, "PBEsol": {"H": 0.01, "Hf": 0.63, "N": 0.01, "O": 0.35}}, "isotopes": {"¹H": {"I": "1/2", "γ/2π_MHz/T": 42.577, "natural_abundance_percent": 99.9885, "tests_on_radicals": {"with s-like spin": {"all_electron_a_in_HSE06_MHz": 1440, "VASP's_error_percent": {"HSE06": 0, "r²SCAN": 1, "PBEsol": 0}}}}, "¹⁴N": {"I": "1", "γ/2π_MHz/T": 3.078, "Q_barn": 0.02044, "natural_abundance_percent": 99.632, "tests_on_radicals": {"with s-like spin": {"all_electron_a_in_HSE06_MHz": 127, "VASP's_error_percent": {"HSE06": 2, "r²SCAN": 13, "PBEsol": 5}}, "with pure p spin": {"all_electron_a_in_HSE06_MHz": 26.2, "VASP's_error_percent": {"HSE06": 6, "r²SCAN": 67, "PBEsol": 22}}, "VASP's_error_in_b_in_HSE06_percent": 3}}, "¹⁷⁷Hf": {"I": "7/2", "γ/2π_MHz/T": 1.728, "Q_barn": 3.37, "natural_abundance_percent": 18.6, "tests_on_radicals": {"with pure d spin": "none", "with s-like spin": {"all_electron_a_in_HSE06_MHz": 511, "VASP's_error_percent": {"HSE06": 10, "r²SCAN": 10, "PBEsol": 12}}, "VASP's_error_in_b_in_HSE06_percent": -7}}, "¹⁷O": {"I": "5/2", "γ/2π_MHz/T": -5.774, "Q_barn": -0.0256, "natural_abundance_percent": 0.038, "tests_on_radicals": {"with s-like spin": {"all_electron_a_in_HSE06_MHz": -275, "VASP's_error_percent": {"HSE06": 3, "r²SCAN": 15, "PBEsol": 6}}, "with pure p spin": {"all_electron_a_in_HSE06_MHz": -58.8, "VASP's_error_percent": {"HSE06": 5, "r²SCAN": 69, "PBEsol": 19}}, "VASP's_error_in_b_in_HSE06_percent": 2}}}, "about_the_shells": "No symmetry was imposed on the runs. The approximate point group has those of the crystal's operations that keep the nearby atoms within 0.07 Å (0.2 Å in a flexible network, if its bonds match), and the main spins and their couplings within 15%, in HSE06 or on a mesh if one was run. Spins and tensors are averaged over it, since the supercell and its k-point often have less symmetry than the defect. Where they split like nuclei by more than that, the group found is too low. A shell is the nuclei of one element that lie about as far from the defect's middle and whose principal values match within about 5% of the largest, by symmetry or by chance. Its values are their mean, and its place, neighbours and axis are those of one of them. Only the defect's own atoms, those with the most spin and the most strongly coupled are given, and none that lies nearly as close to the defect's image in the next cell. The values are for one frozen structure, whose spin can be gathered on fewer atoms than ESR finds. A real centre that hops or tunnels between like distortions shows their average, and one on another of the host's sites may differ.", "approximate_point_group": "C1", "shells": [{"nucleus": "¹H", "count": 1, "role": "the defect's own", "place_Å": "-0.22 -0.36 0.29", "from_the_nearest_atom_with_the_most_spin_Å": 2.39, "neighbours": "1 N at 1.03 Å and 2 Hf at 2.39 to 2.48 Å", "spin_on_each_atom": {"HSE06": 0.011, "DD-PBE0": 0.011, "r²SCAN": 0.01, "PBEsol": 0.011}, "spin_in_its_sphere_in_HSE06": {"s": 0.002}, "isotropic_a_MHz": {"HSE06": 6.54, "DD-PBE0": 6.58, "r²SCAN": 6.48, "PBEsol": 5.44}, "axial_b_MHz": {"HSE06": 1.86, "DD-PBE0": 1.82, "r²SCAN": 1.66, "PBEsol": 1.43}, "principal_values_in_HSE06_MHz": [10.3, 5.03, 4.34], "axis_of_b_in_HSE06": "0.95 -0.28 -0.14"}, {"nucleus": "¹⁴N", "count": 1, "role": "the defect's own", "place_Å": "0.22 0.36 -0.29", "from_the_nearest_atom_with_the_most_spin_Å": 2.15, "neighbours": "1 H at 1.03 Å and 3 Hf at 2.10 to 2.17 Å", "spin_on_each_atom": {"HSE06": 0.004, "DD-PBE0": 0.005, "r²SCAN": 0.005, "PBEsol": 0.005}, "spin_in_its_sphere_in_HSE06": {"p": -0.003}, "isotropic_a_MHz": {"HSE06": -0.22, "DD-PBE0": -0.14, "r²SCAN": 0.29, "PBEsol": 0.08}, "core's_part_of_a_in_HSE06_MHz": 0.27, "axial_b_MHz": {"HSE06": -0.13, "DD-PBE0": -0.13, "r²SCAN": -0.12, "PBEsol": -0.1}, "principal_values_in_HSE06_MHz": [-0.49, -0.17, -0.02], "axis_of_b_in_HSE06": "0.80 0.34 -0.49", "quadrupole_coupling_eQVzz/h_MHz": {"HSE06": 2.77, "DD-PBE0": 2.77, "r²SCAN": 2.87, "PBEsol": 2.53}, "η_in_HSE06": 0.11}, {"nucleus": "¹⁷⁷Hf", "count": 1, "role": "the one with the most spin in HSE06", "place_Å": "2.10 -0.69 -0.17", "neighbours": "6 O at 2.11 to 2.25 Å, 1 N at 2.15 Å and 1 H at 2.39 Å", "spin_on_each_atom": {"HSE06": 0.256, "DD-PBE0": 0.251, "r²SCAN": 0.231, "PBEsol": 0.197}, "spin_in_its_sphere_in_HSE06": {"s": 0.001, "p": 0.003, "d": 0.228}, "isotropic_a_MHz": {"HSE06": -22.9, "DD-PBE0": -20.7, "r²SCAN": -25.9}, "axial_b_MHz": {"HSE06": 6.19, "DD-PBE0": 6.29, "r²SCAN": 4.52, "PBEsol": 5.23}, "principal_values_in_HSE06_MHz": [-33.2, -25.0, -10.5], "axis_of_b_in_HSE06": "-0.10 0.99 0.08"}, {"nucleus": "¹⁷⁷Hf", "count": 1, "place_Å": "4.16 -3.17 0.29", "from_the_nearest_atom_with_the_most_spin_Å": 3.26, "neighbours": "7 O at 2.08 to 2.25 Å", "spin_on_each_atom": {"HSE06": 0.168, "DD-PBE0": 0.166, "r²SCAN": 0.156, "PBEsol": 0.138}, "spin_in_its_sphere_in_HSE06": {"s": 0.001, "p": 0.002, "d": 0.143}, "isotropic_a_MHz": {"HSE06": -21.5, "DD-PBE0": -20.3, "r²SCAN": -27.9, "PBEsol": -11.1}, "axial_b_MHz": {"HSE06": 5.76, "DD-PBE0": 5.86, "r²SCAN": 4.76, "PBEsol": 5.1}, "principal_values_in_HSE06_MHz": [-28.2, -26.5, -10.0], "axis_of_b_in_HSE06": "0.98 -0.19 0.09"}, {"nucleus": "¹⁷⁷Hf", "count": 1, "place_Å": "4.65 -5.34 -2.30", "from_the_nearest_atom_with_the_most_spin_Å": 5.71, "neighbours": "7 O at 2.05 to 2.26 Å", "spin_on_each_atom": {"HSE06": 0.011, "DD-PBE0": 0.011, "r²SCAN": 0.013, "PBEsol": 0.015}, "spin_in_its_sphere_in_HSE06": {"s": 0.001, "d": 0.01}, "isotropic_a_MHz": {"HSE06": 17.1, "DD-PBE0": 17.4, "r²SCAN": 14.8, "PBEsol": 17.1}, "axial_b_MHz": {"HSE06": -0.43, "DD-PBE0": -0.44, "r²SCAN": -0.42, "PBEsol": -0.52}, "principal_values_in_HSE06_MHz": [17.7, 17.2, 16.2], "axis_of_b_in_HSE06": "0.57 -0.03 0.82"}, {"nucleus": "¹⁷⁷Hf", "count": 1, "place_Å": "4.65 -0.16 -2.32", "from_the_nearest_atom_with_the_most_spin_Å": 3.38, "neighbours": "7 O at 2.06 to 2.24 Å", "spin_on_each_atom": {"HSE06": 0.034, "DD-PBE0": 0.035, "r²SCAN": 0.037, "PBEsol": 0.038}, "spin_in_its_sphere_in_HSE06": {"s": 0.001, "d": 0.033}, "isotropic_a_MHz": {"HSE06": 16.1, "DD-PBE0": 16.4, "r²SCAN": 11.8, "PBEsol": 16.9}, "axial_b_MHz": {"HSE06": -0.94, "DD-PBE0": -0.97, "r²SCAN": -0.88, "PBEsol": -1.09}, "principal_values_in_HSE06_MHz": [17.4, 16.6, 14.2], "axis_of_b_in_HSE06": "-0.26 0.50 0.83"}, {"nucleus": "¹⁷O", "count": 1, "place_Å": "3.75 -1.71 -1.21", "from_the_nearest_atom_with_the_most_spin_Å": 2.2, "neighbours": "4 Hf at 2.11 to 2.26 Å", "spin_on_each_atom": {"HSE06": 0.08, "DD-PBE0": 0.08, "r²SCAN": 0.073, "PBEsol": 0.066}, "spin_in_its_sphere_in_HSE06": {"p": 0.015}, "isotropic_a_MHz": {"HSE06": -1.04, "DD-PBE0": -1.08, "r²SCAN": -5.59, "PBEsol": 0.7}, "core's_part_of_a_in_HSE06_MHz": 3.0, "axial_b_MHz": {"HSE06": -5.9, "DD-PBE0": -5.88, "r²SCAN": -5.49, "PBEsol": -4.77}, "principal_values_in_HSE06_MHz": [-12.8, 5.71, 4.01], "axis_of_b_in_HSE06": "0.67 0.66 -0.34", "quadrupole_coupling_eQVzz/h_MHz": {"HSE06": -0.39, "DD-PBE0": -0.39, "r²SCAN": -0.35, "PBEsol": -0.32}, "η_in_HSE06": 0.35}, {"nucleus": "¹⁷⁷Hf", "count": 1, "place_Å": "2.45 -2.77 -2.73", "from_the_nearest_atom_with_the_most_spin_Å": 3.31, "neighbours": "7 O at 2.02 to 2.26 Å", "spin_on_each_atom": {"HSE06": 0.074, "DD-PBE0": 0.075, "r²SCAN": 0.072, "PBEsol": 0.071}, "spin_in_its_sphere_in_HSE06": {"p": 0.001, "d": 0.062}, "isotropic_a_MHz": {"HSE06": -7.37, "DD-PBE0": -6.71, "r²SCAN": -11.2, "PBEsol": -1.71}, "axial_b_MHz": {"HSE06": 2.08, "DD-PBE0": 2.16, "r²SCAN": 1.73, "PBEsol": 2.23}, "principal_values_in_HSE06_MHz": [-10.2, -8.66, -3.2], "axis_of_b_in_HSE06": "-0.55 -0.07 0.84"}], "agreement_between_methods": {"about": "Each is against HSE06. The overlap is 1 − Σ|s − s′|/Σ(|s| + |s′|) over all atoms, and is 1 where their spins are the same. The counts and the mean are over the shells above that have a principal value of 5 MHz or more in HSE06, and the mean is of the changes' sizes, in the principal value whose axis lies nearest to that of HSE06's largest. DD-PBE0 has nearly HSE06's share of exact exchange in this host, so their agreement is little test.", "DD-PBE0": {"overlap_of_the_atoms'_spins": 0.99, "shells_with_the_same_sign_of_a": "7 of 7", "same_strongest_shell": true, "mean_change_in_the_largest_principal_value_percent": 3}, "r²SCAN": {"overlap_of_the_atoms'_spins": 0.94, "shells_with_the_same_sign_of_a": "7 of 7", "same_strongest_shell": true, "mean_change_in_the_largest_principal_value_percent": 17}, "PBEsol": {"overlap_of_the_atoms'_spins": 0.87, "shells_with_the_same_sign_of_a": "6 of 7", "same_strongest_shell": false, "mean_change_in_the_largest_principal_value_percent": 30}}, "host_crystal": {"space_group": "P2_1/c", "primitive_cell_Å": ["5.1136 0.0000 -0.0068", "0.0000 5.1816 0.0000", "-0.8647 0.0000 5.2237"], "supercell_matrix": [[-1, 2, -1], [1, 2, 1], [2, -1, -1]], "nearest_image_Å": 12.4}, "run_times": ["a rough start in PBEsol or PBEsol+U, an HSE06 relaxation, and the couplings in HSE06 and then in the three other methods, in VASP (145 atoms): 8,469 s on 16 vCPUs (AMD EPYC)."]}